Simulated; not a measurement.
{"formula": "ZrAs", "space_group": "P6_3/mmc", "property": "shifts of the vibrations at Γ with pressure", "method": {"name": "harmonic modes at Γ, from force constants by perturbation theory in r²SCAN, in cells with 2% less and more volume, with the shape and atoms relaxed", "program": "The DFT code, with our own scripts for the modes and their slopes", "known_error": "In our only test on a metal, Sb, the slope was nearly twice the measured one, while in 14 insulators without moments, half of 62 measured slopes, all under 10 cm⁻¹ per GPa, were met within 0.4."}, "notes": ["A Grüneisen parameter is −d ln ν/d ln V, and a slope is that times the frequency over the bulk modulus, both at zero pressure and 0 K.", "In our tests, two codes' Grüneisen parameters differed by up to 0.15 for lines above 170 cm⁻¹, and mostly by up to 0.4 for those from 90 to 150, and none under 90 was compared. For a line near 90 cm⁻¹ that pressure softens fast, they were −5.9 and −4.4.", "In our tests on 20 non-magnetic metals in r²SCAN, 1.5 times the k-points along each axis changed the highest line's Grüneisen parameter by 3% or less in 18, and by 10 and 14% in the other two.", "The k-points can move a metal's low modes far: in our tests a denser mesh raised one by half in one metal, and made a large imaginary one real in another."], "caution": "Some of these results are doubtful; see the notes after them.", "structure": {"cell": {"a": 3.832, "c": 12.89}, "sites": [["Zr", "4f", "1/3", "2/3", 0.6168], ["As", "2a", 0, 0, 0], ["As", "2c", "1/3", "2/3", 0.25]], "relaxed_in": "r²SCAN", "starting_structure": "a measured one from the Crystallography Open Database"}, "values": {"highest_mode_slope_cm-1_per_GPa": 3.2, "highest_mode_gruneisen_parameter": 1.55, "least_gruneisen_parameter_of_modes_from_50_cm-1": 1.4, "modes": [{"frequency_cm-1": 93, "symmetry": "E2u", "allowed_in": "neither Raman nor infrared", "gruneisen_parameter": 1.7, "slope_cm-1_per_GPa": 1.2, "kinetic_energy_and_motion": "Zr 64%, As 36%"}, {"frequency_cm-1": 106, "symmetry": "E2g", "allowed_in": "Raman", "gruneisen_parameter": 1.7, "slope_cm-1_per_GPa": 1.4, "kinetic_energy_and_motion": "Zr 53%, As 47%"}, {"frequency_cm-1": 131, "symmetry": "B1g", "allowed_in": "neither Raman nor infrared", "gruneisen_parameter": 1.4, "slope_cm-1_per_GPa": 1.4, "kinetic_energy_and_motion": "Zr 62%, As 38%"}, {"frequency_cm-1": 136, "symmetry": "B2u", "allowed_in": "neither Raman nor infrared", "gruneisen_parameter": 1.4, "slope_cm-1_per_GPa": 1.5, "kinetic_energy_and_motion": "Zr 56%, As 44%"}, {"frequency_cm-1": 160, "symmetry": "E1g", "allowed_in": "Raman", "gruneisen_parameter": 2.0, "slope_cm-1_per_GPa": 2.5, "kinetic_energy_and_motion": "Zr 100%"}, {"frequency_cm-1": 175, "symmetry": "E1u", "allowed_in": "infrared", "gruneisen_parameter": 1.63, "slope_cm-1_per_GPa": 2.3, "kinetic_energy_and_motion": "As 89%"}, {"frequency_cm-1": 191, "symmetry": "E2g", "allowed_in": "Raman", "gruneisen_parameter": 1.87, "slope_cm-1_per_GPa": 2.9, "kinetic_energy_and_motion": "As 53%, Zr 47%; stretches Zr–As"}, {"frequency_cm-1": 213, "symmetry": "A1g", "allowed_in": "Raman", "gruneisen_parameter": 1.72, "slope_cm-1_per_GPa": 2.9, "kinetic_energy_and_motion": "Zr 100%"}, {"frequency_cm-1": 214, "symmetry": "A2u", "allowed_in": "infrared", "gruneisen_parameter": 1.73, "slope_cm-1_per_GPa": 3.0, "kinetic_energy_and_motion": "As 84%, Zr 16%; stretches Zr–As"}, {"frequency_cm-1": 221, "symmetry": "B1g", "allowed_in": "neither Raman nor infrared", "gruneisen_parameter": 2.05, "slope_cm-1_per_GPa": 3.6, "kinetic_energy_and_motion": "As 62%, Zr 38%; stretches Zr–As"}, {"frequency_cm-1": 241, "symmetry": "A2u", "allowed_in": "infrared", "gruneisen_parameter": 1.64, "slope_cm-1_per_GPa": 3.2, "kinetic_energy_and_motion": "As 71%, Zr 29%; stretches Zr–As"}, {"frequency_cm-1": 256, "symmetry": "E1u", "allowed_in": "infrared", "gruneisen_parameter": 1.58, "slope_cm-1_per_GPa": 3.2, "kinetic_energy_and_motion": "As 66%, Zr 34%; stretches Zr–As"}, {"frequency_cm-1": 258, "symmetry": "B2u", "allowed_in": "neither Raman nor infrared", "gruneisen_parameter": 1.62, "slope_cm-1_per_GPa": 3.3, "kinetic_energy_and_motion": "As 56%, Zr 44%; stretches Zr–As"}, {"frequency_cm-1": 260, "symmetry": "E2u", "allowed_in": "neither Raman nor infrared", "gruneisen_parameter": 1.55, "slope_cm-1_per_GPa": 3.2, "kinetic_energy_and_motion": "As 64%, Zr 36%; stretches Zr–As"}], "bulk_modulus_GPa": 126, "percent_change_of_axes_for_1_percent_of_volume": {"a": 0.37, "c": 0.26}}, "ground_state": {"method": "r²SCAN", "program": "dft", "energy_above_hull_meV_per_atom": 0, "magnetic_order": "none"}, "notes_on_the_results": {"notes": ["If it's really a metal, free electrons largely hide the infrared lines.", "A separate calculation of its harmonic spectrum, by frozen waves, found no imaginary mode at its own wavevectors.", "The remaining notes are on the crystal's structure and ground state.", "Learned potentials relaxed some other structures of this formula and put them higher, and DFT didn't calculate them, so one may still be lower."]}, "run_times": {"this_property": ["r²SCAN relaxation in a fixed cell, 5 runs (8 atoms, 676 k-points): from 5 s (1 step) to 10 s (3 steps) on 16 vCPUs (AMD EPYC), summing to 39 s.", "r²SCAN DFPT Γ-point phonons with their ground state, 3 runs (8 atoms, 676 k-points): 4.0 to 4.7 min each on 16 vCPUs (AMD EPYC), summing to 13 min.", "Together these used 3.6 vCPU-hours."]}}